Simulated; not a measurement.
{"formula": "BaSrMgSb2", "space_group": "Cmc2_1", "property": "effective masses", "method": {"name": "r²SCAN+rVV10 without spin–orbit coupling or phonons, as the bare bands' conductivity masses, averaged over each edge's carriers at 300 K", "program": "The DFT code and BoltzTraP2 26.3.1", "known_error": "In our tests against HSE06 with spin–orbit coupling, r²SCAN's mean masses were 8% off for the electrons of 12 semiconductors and 13% off for the holes of nine, which were mostly too light."}, "notes": ["A carrier's mass is the harmonic mean over directions.", "The distance to the next band is the least at one k-point, among the states within 0.1 eV of the edge.", "Spin–orbit coupling on its heavy atoms can change the masses markedly.", "Coordinates of k are in the reciprocal axes of the conventional cell.", "The remaining notes are on the crystal's structure and ground state.", "Without spin–orbit coupling, a narrow gap in r²SCAN+rVV10 of a compound of Sb, Te, Hg or Tl can be too wide as well as too narrow.", "With spin–orbit coupling a gap in r²SCAN+rVV10 is usually too narrow, so it needn't be nearer the real one than the gap without."], "values": {"electron_mass_mₑ": 0.31, "electron_masses_by_direction_mₑ": {"along a": 0.15, "along c": 0.66, "along b": 0.77}, "electron_density_of_states_mass_mₑ": 0.41, "effective_density_of_conduction_states_at_300_K_per_cm3": 6.6e+18, "conduction_bottom_at": "zone-boundary point k = (0, 1, 0)", "distance_to_the_next_conduction_band_eV": 1.16, "hole_mass_mₑ": 0.46, "hole_masses_by_direction_mₑ": {"along c": 0.21, "along a": 0.93, "along b": 1.2}, "hole_density_of_states_mass_mₑ": 0.6, "effective_density_of_valence_states_at_300_K_per_cm3": 1.2e+19, "valence_top_at": "Γ", "distance_to_the_next_valence_band_eV": 0.1}, "structure": {"cell": {"a": 4.859, "b": 18.619, "c": 7.819}, "sites": [["Ba", "4a", 0, 0.2013, 0], ["Sr", "4a", 0, 0.0248, 0.3027], ["Mg", "4a", 0, 0.4072, 0.1441], ["Sb", "4a", 0, 0.1652, 0.5544], ["Sb", "4a", 0, 0.4401, 0.5157]], "relaxed_in": "r²SCAN+rVV10", "starting_structure": "a calculated one, made by putting other elements into a structure from the Materials Project or the Crystallography Open Database and relaxing it with the learned potential PET-OMat"}, "ground_state": {"method": "r²SCAN+rVV10", "program": "dft", "energy_above_hull_meV_per_atom": 0, "magnetic_order": "none"}, "run_times": {"this_property": ["r²SCAN+rVV10 single point with band energies, 6 runs (10 atoms, 80 k-points): from 16 s (bands at 40 k-points) to 30 s (bands at 320 k-points) on 16 vCPUs (AMD EPYC), summing to 2.4 min.", "BoltzTraP2, band interpolation and Boltzmann transport (10 atoms, 4 bands, 551 irreducible k-points): 13 s on 4 vCPUs (AMD EPYC).", "Together these used 39 vCPU-minutes."]}}